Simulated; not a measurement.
{"formula": "K9BiP4S16", "space_group": "P2_12_12", "property": "orbital make-up of the electronic states", "method": {"name": "r²SCAN+rVV10, with Löwdin's projections of the states", "program": "our DFT code", "known_error": "In our tests on 61 crystals, our DFT code and VASP agreed within 0.05 eV on a centre and 1 point on a share nine times in ten, but another choice of orbitals often changes a share by 10 to 60% of itself, and typically moves a centre by 0.1 eV, or by 0.3 for an early metal's d and 0.7 for a metal's p."}, "notes": ["Our DFT code projects the states on free atoms' orbitals, made orthogonal by Löwdin's method, and our own script averages over energy, so counts and shares are approximate.", "A shell's centre is the mean energy of the middle 80% of its filled states, over all its element's atoms, and its marks are the means around their 10% and 90% points. Its count includes its share of the bonds, so a formally empty shell has one too.", "Energies are from the valence-band top, and states are counted down to −17 eV. A shell may have gaps between its marks, so its centre is a mean and needn't be a level. Weight in a distant band can pull a mark far out, and the centre too.", "The shares of the highest filled and the lowest empty state are means over any states that are degenerate with them. Those within 0.3 eV can differ, since a flatter band nearby can outweigh that state.", "The rest of the states lies in shells that aren't named, such as most elements' outer s, or in no orbital, as between the atoms. Most metals' empty p shells aren't projected on, so their neighbours' counts and shares take in part of that weight.", "These states are calculated without spin–orbit coupling, which would split Bi 6p.", "The remaining notes are on the crystal's structure and ground state.", "Without spin–orbit coupling, the gap in r²SCAN+rVV10 of a compound of Pb, Bi or Po can be far wider than the real one, as it is in PbTe and Bi₂Te₃.", "With spin–orbit coupling a gap in r²SCAN+rVV10 is usually too narrow, so it needn't be nearer the real one than the gap without."], "caution": "The crystal's structure or ground state is in some doubt; see the notes after the results.", "structure": {"cell": {"a": 8.846, "b": 18.166, "c": 9.619}, "sites": [["K", "2a", 0, 0, 0.2318], ["K", "4c", 0.0047, 0.7492, 0.7516], ["K", "4c", 0.0292, 0.7737, 0.2384], ["K", "4c", 0.1265, 0.5889, 0.5177], ["K", "4c", 0.1421, 0.4238, 0.0051], ["Bi", "2a", 0, 0, 0.7242], ["P", "4c", 0.213, 0.8775, 0.5075], ["P", "4c", 0.2256, 0.1381, 0.9796], ["S", "4c", 0.0017, 0.1048, 0.9481], ["S", "4c", 0.0203, 0.1101, 0.5159], ["S", "4c", 0.1513, 0.607, 0.1876], ["S", "4c", 0.1913, 0.5871, 0.8481], ["S", "4c", 0.2013, 0.4172, 0.6727], ["S", "4c", 0.2067, 0.444, 0.3345], ["S", "4c", 0.2268, 0.2491, 1.0068], ["S", "4c", 0.2283, 0.2705, 0.4725]], "relaxed_in": "r²SCAN+rVV10", "starting_structure": "a measured one from the Crystallography Open Database"}, "values": {"filled_shells": {"K 3p": {"electrons_per_atom": 6.0, "centre_eV": -13.02, "lower_mark_eV": -13.4, "upper_mark_eV": -12.6}, "Bi 6s": {"electrons_per_atom": 2.0, "centre_eV": -9.93, "lower_mark_eV": -13.1, "upper_mark_eV": -3.0}, "Bi 6p": {"electrons_per_atom": 2.1, "centre_eV": null, "lower_mark_eV": null, "upper_mark_eV": -1.9}, "P 3p": {"electrons_per_atom": 2.8, "centre_eV": null, "lower_mark_eV": null, "upper_mark_eV": -4.3}, "S 3p": {"electrons_per_atom": 4.8, "centre_eV": -2.0, "lower_mark_eV": -5.4, "upper_mark_eV": -0.4}}, "shares_within_0.3_eV_of_the_valence_band_top_percent": {"S 3p": 96, "Bi 6s": 1, "the rest": 3}, "shares_within_0.3_eV_of_the_conduction_band_bottom_percent": {"Bi 6p": 45, "S 3p": 31, "P 3p": 7, "the rest": 17}, "shares_of_the_highest_filled_state_percent": {"S 3p": 95, "Bi 6s": 3, "the rest": 2}, "shares_of_the_lowest_empty_state_percent": {"Bi 6p": 46, "S 3p": 32, "P 3p": 6, "the rest": 15}}, "ground_state": {"method": "r²SCAN+rVV10", "program": "our DFT code", "energy_above_hull_meV_per_atom": 0, "magnetic_order": "none"}, "notes_on_the_results": {"notes": ["Part of Bi 6p lies far down, among the s bands, which pull its lower mark down to −10.9 eV, and can pull its centre too, which comes out at −4.00 eV, so neither is given as a value.", "Part of P 3p lies far down, among the s bands, which pull its lower mark down to −12.8 eV, and can pull its centre too, which comes out at −7.47 eV, so neither is given as a value.", "The highest energy at which K 3p holds most of the states is −12.71 eV, and the next band begins 0.10 eV above that.", "The remaining notes are on the crystal's structure and ground state.", "The ground state's band edges weren't searched for again with spin–orbit coupling, so its gap with that may be too wide."]}, "run_times": {"this_property": ["Our DFT code, r²SCAN+rVV10 single point with density of states (60 atoms, 3×3×3 k-mesh, 126-point k-mesh for the density of states): 9.5 min on 16 vCPUs (AMD EPYC)."]}}